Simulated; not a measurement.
{"formula": "Ti2TaCo3", "space_group": "Imma", "property": "magnetic ground state among collinear orders", "method": {"name": "r²SCAN", "program": "dft", "known_error": "On metals of V to Ni other than oxides and halides in our tests, it told rightly whether a magnet has a net moment or is an antiferromagnet in 82 of 96, made strong magnets' net moments 14% too large on average, and gave moments to 13 of 22 that have no magnetic order. Its competing phases and elements may have used any of our builds. Put on one zero, their energies agreed within 0.13 meV per atom in nine of ten, but about one magnetic run in fifty ended in another state."}, "notes": ["The moments are spins alone, and a site's is that within a sphere whose radius is about 0.4 of its atom's shortest bond.", "A label such as Ti1 counts that element's sites, in the structure's order.", "The values with spin–orbit coupling rest on a further run, with no atom moved and the spins started along c. All the others leave it out.", "The polarisation is averaged over about 0.1 eV.", "Moments that are too large can reverse the polarisation's sign, as they do in iron.", "r²SCAN puts the magnetic metals Cr, Fe and Co too low in energy beside many of their compounds, so one that has been made can seem unstable, most of all where that element is among its competing phases.", "In our tests r²SCAN made most magnetic metals' net moments too large, a few by over half. A weak moment can be several times too large, and even a large one may not be real."], "caution": "Some of these results are doubtful; see the notes after them.", "structure": {"cell": {"a": 4.259, "b": 6.046, "c": 12.79}, "sites": [["Ti", "4e", 0, 0.25, 0.1661], ["Ti", "4e", 0, 0.25, 0.5009], ["Ta", "4e", 0, 0.25, 0.832], ["Co", "4a", 0, 0, 0], ["Co", "8h", 0, 0.0076, 0.3353]], "relaxed_in": "r²SCAN", "starting_structure": "a calculated one from the Alexandria database"}, "values": {"magnetic_order": "ferromagnetic", "kind_of_order_is_decided_in_this_method": true, "net_moment_μB_per_formula_unit": 3.72, "magnetisation_T": 0.53, "site_moments_μB": {"Ti1": -0.16, "Ti2": -0.21, "Ta": 0.13, "Co1": 1.47, "Co2": 1.49}, "spin_polarisation_at_fermi_level_percent": 70, "with_spin_orbit": {"sizes_of_spin_moments_μB": {"Ti": 0.18, "Co": 1.49}, "net_spin_moment_μB_per_formula_unit": 3.74}, "without_it_on_the_same_k_points": {"sizes_of_spin_moments_μB": {"Ti": 0.18, "Co": 1.49}, "net_spin_moment_μB_per_formula_unit": 3.75}, "list_of_orders": [{"order": "parallel spins", "energy_meV_per_magnetic_atom": 0}, {"order": "spins opposed in half of the Co2–Co2 pairs at 2.93 Å, none of the Co1–Co2 pairs at 3.00 Å, none of the Co2–Co2 pairs at 3.05 Å and 1/3 of the Co1–Co2 pairs at 4.29 Å", "energy_meV_per_magnetic_atom": 34}, {"order": "spins opposed in none of the Co2–Co2 pairs at 2.93 Å, none of the Co1–Co2 pairs at 3.00 Å, all of the Co2–Co2 pairs at 3.05 Å and 1/3 of the Co1–Co2 pairs at 4.29 Å", "energy_meV_per_magnetic_atom": 54}, {"order": "spins opposed in all of the Co2–Co2 pairs at 2.93 Å, none of the Co1–Co2 pairs at 3.00 Å, none of the Co2–Co2 pairs at 3.05 Å and 2/3 of the Co1–Co2 pairs at 4.29 Å", "energy_meV_per_magnetic_atom": 81}]}, "ground_state": {"method": "r²SCAN", "program": "dft", "energy_above_hull_meV_per_atom": 11}, "notes_on_the_results": {"notes": ["By their coarse meshes of k-points, the list's energies can be several meV off.", "This is the lowest state found from 21 collinear starts. The list's distances and energies, per Co, are from rougher runs with fewer k-points, on the structure relaxed from parallel spins. With the two compared states relaxed and with the full k-points, the best other state of short period (spins opposed in none of the Co2–Co2 pairs at 2.93 Å, all of Co1–Co2 at 3.00 Å, none of Co2–Co2 at 3.05 Å and all of Co1–Co2 at 4.29 Å) lies 67 meV per Co higher. An order that turns over less often, as with two layers up and two down, or unevenly, as with one spin in four, lies closer to parallel spins, at +26 meV per Co with the full k-points, but isn't counted as the best other state. At least one more order whose period is longer than the shortest in its direction lies closer too, and isn't counted either. The list leaves out further states, from +64 up."]}}